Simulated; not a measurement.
{"series": "Ions by the loss of Br from RuClBrₙ, in the gas", "what_changes": "the number of Br ligands, n", "about": "These values are gathered from the members' own records, and the series may have further members that aren't given here. A pair of members is compared in the methods that have both. The methods disagree on it if two put it in opposite orders, each by more than any stated margin, and it's otherwise too close to tell if one is within that margin. Signs are counted likewise. A percentage is null where the mean size is within the margin. Agreement between methods doesn't show that they're right.", "quantities": [{"quantity": "the threshold at 0 K of dissociative attachment, with the electron on what is lost, in eV", "methods_and_checks": ["A threshold is the least energy that an electron has to bring for the parts at rest, with no barrier or resonance calculated, and a negative one means that the step gives out energy. Single points in PySCF, in a triple-zeta basis with diffuse functions (quadruple zeta for CCSD(T)), on ωB97X-D3(BJ) structures, with a shared spin–orbit shift and, unless the value is vertical, zero-point energy. A member may never have been made. Each ion has the lowest form that any start reached. Other isomers weren't searched for, and may lie lower. Thresholds of attachment aren't checked against measurements."], "members": [{"member": "e⁻ + RuClBr → RuCl + Br⁻", "ωB97M-V": -0.06, "PBE0-D3(BJ)": 0.2, "r²SCAN-D4": 0.37, "B2GP-PLYP-D3(BJ)": 0.15, "CCSD(T)": 0.23}, {"member": "e⁻ + RuClBr2 → RuClBr + Br⁻", "ωB97M-V": -1.48, "PBE0-D3(BJ)": -1.25, "r²SCAN-D4": -0.96, "B2GP-PLYP-D3(BJ)": -1.18, "CCSD(T)": -1.35}, {"member": "e⁻ + RuClBr3 → RuClBr2 + Br⁻", "ωB97M-V": -1.39, "PBE0-D3(BJ)": -1.25, "r²SCAN-D4": -1.13, "B2GP-PLYP-D3(BJ)": -0.89, "CCSD(T)": -1.28}], "agreement": {"margin": 0.05, "all methods": {"on_each_member's_sign": {"agree": 2, "disagree": 1}, "on_each_pair's_order": {"agree": 2, "disagree": 1}}, "PBE0-D3(BJ) against ωB97M-V": {"on_each_member's_sign": {"agree": 2, "disagree": 1}, "on_each_pair's_order": {"agree": 2, "disagree": 0, "too_close_to_tell": 1}, "mean_difference": 0.21, "mean_absolute_difference_as_percent_of_the_mean_size": 21.5, "mean_absolute_difference_in_changes_between_members_as_percent_of_their_mean_size": 8.5}, "r²SCAN-D4 against ωB97M-V": {"on_each_member's_sign": {"agree": 2, "disagree": 1}, "on_each_pair's_order": {"agree": 2, "disagree": 1}, "mean_difference": 0.403, "mean_absolute_difference_as_percent_of_the_mean_size": 41.3, "mean_absolute_difference_in_changes_between_members_as_percent_of_their_mean_size": 18.3}, "B2GP-PLYP-D3(BJ) against ωB97M-V": {"on_each_member's_sign": {"agree": 2, "disagree": 1}, "on_each_pair's_order": {"agree": 3, "disagree": 0}, "mean_difference": 0.337, "mean_absolute_difference_as_percent_of_the_mean_size": 34.5, "mean_absolute_difference_in_changes_between_members_as_percent_of_their_mean_size": 20.4}, "CCSD(T) against ωB97M-V": {"on_each_member's_sign": {"agree": 2, "disagree": 1}, "on_each_pair's_order": {"agree": 3, "disagree": 0}, "mean_difference": 0.177, "mean_absolute_difference_as_percent_of_the_mean_size": 18.1, "mean_absolute_difference_in_changes_between_members_as_percent_of_their_mean_size": 12.7}}}, {"quantity": "the threshold at 0 K of dissociative ionisation, in eV", "methods_and_checks": ["A threshold is the least energy that an electron has to bring for the parts at rest, with no barrier or resonance calculated, and a negative one means that the step gives out energy. Single points in PySCF, in a triple-zeta basis with diffuse functions (quadruple zeta for CCSD(T)), on ωB97X-D3(BJ) structures, with a shared spin–orbit shift and, unless the value is vertical, zero-point energy. A member may never have been made. Each ion has the lowest form that any start reached. Other isomers weren't searched for, and may lie lower. The check that follows covers only the members that are marked as within it. On 16 measured thresholds of dissociative ionisation (of halomethanes, three hydrides and three carbonyls), ωB97M-V is off by a mean of 0.25 eV (2.1%), which passes the limit of 3% that was set beforehand, as do its trends."], "members": [{"member": "e⁻ + RuClBr → RuCl⁺ + Br + 2 e⁻", "ωB97M-V": 11.48, "PBE0-D3(BJ)": 11.61, "r²SCAN-D4": 11.75, "B2GP-PLYP-D3(BJ)": 11.56, "CCSD(T)": 11.61}, {"member": "e⁻ + RuClBr2 → RuClBr⁺ + Br + 2 e⁻", "ωB97M-V": 11.34, "PBE0-D3(BJ)": 11.46, "r²SCAN-D4": 11.59, "B2GP-PLYP-D3(BJ)": 11.47, "CCSD(T)": 11.47}, {"member": "e⁻ + RuClBr3 → RuClBr2⁺ + Br + 2 e⁻", "note": "The quintet of RuClBr2⁺ lies too close to its triplet to be sure of its spin.", "ωB97M-V": 11.27, "PBE0-D3(BJ)": 11.18, "r²SCAN-D4": 11.13, "B2GP-PLYP-D3(BJ)": 11.28, "CCSD(T)": 11.17}], "agreement": {"margin": 0.05, "all methods": {"on_each_member's_sign": {"agree": 3, "disagree": 0}, "on_each_pair's_order": {"agree": 3, "disagree": 0}}, "PBE0-D3(BJ) against ωB97M-V": {"on_each_member's_sign": {"agree": 3, "disagree": 0}, "on_each_pair's_order": {"agree": 3, "disagree": 0}, "mean_difference": 0.0533, "mean_absolute_difference_as_percent_of_the_mean_size": 1.0, "mean_absolute_difference_in_changes_between_members_as_percent_of_their_mean_size": 104.8}, "r²SCAN-D4 against ωB97M-V": {"on_each_member's_sign": {"agree": 3, "disagree": 0}, "on_each_pair's_order": {"agree": 3, "disagree": 0}, "mean_difference": 0.127, "mean_absolute_difference_as_percent_of_the_mean_size": 1.9, "mean_absolute_difference_in_changes_between_members_as_percent_of_their_mean_size": 195.2}, "B2GP-PLYP-D3(BJ) against ωB97M-V": {"on_each_member's_sign": {"agree": 3, "disagree": 0}, "on_each_pair's_order": {"agree": 3, "disagree": 0}, "mean_difference": 0.0733, "mean_absolute_difference_as_percent_of_the_mean_size": 0.6, "mean_absolute_difference_in_changes_between_members_as_percent_of_their_mean_size": 57.1}, "CCSD(T) against ωB97M-V": {"on_each_member's_sign": {"agree": 3, "disagree": 0}, "on_each_pair's_order": {"agree": 3, "disagree": 0}, "mean_difference": 0.0533, "mean_absolute_difference_as_percent_of_the_mean_size": 1.1, "mean_absolute_difference_in_changes_between_members_as_percent_of_their_mean_size": 109.5}}}, {"quantity": "the threshold at 0 K of dissociative attachment, with the electron on what remains, in eV", "methods_and_checks": ["A threshold is the least energy that an electron has to bring for the parts at rest, with no barrier or resonance calculated, and a negative one means that the step gives out energy. Single points in PySCF, in a triple-zeta basis with diffuse functions (quadruple zeta for CCSD(T)), on ωB97X-D3(BJ) structures, with a shared spin–orbit shift and, unless the value is vertical, zero-point energy. A member may never have been made. Each ion has the lowest form that any start reached. Other isomers weren't searched for, and may lie lower. Thresholds of attachment aren't checked against measurements."], "members": [{"member": "e⁻ + RuClBr → RuCl⁻ + Br", "ωB97M-V": 1.94, "PBE0-D3(BJ)": 2.14, "r²SCAN-D4": 2.18, "B2GP-PLYP-D3(BJ)": 1.99, "CCSD(T)": 1.92}, {"member": "e⁻ + RuClBr2 → RuClBr⁻ + Br", "ωB97M-V": -1.07, "PBE0-D3(BJ)": -0.52, "r²SCAN-D4": -0.16, "B2GP-PLYP-D3(BJ)": -0.69, "CCSD(T)": -0.81}, {"member": "e⁻ + RuClBr3 → RuClBr2⁻ + Br", "note": "CCSD(T) is unsure, since its triples move it by 0.87 eV for this value.", "ωB97M-V": -2.06, "PBE0-D3(BJ)": -1.6, "r²SCAN-D4": -1.21, "B2GP-PLYP-D3(BJ)": -1.3, "CCSD(T)": -1.85}], "agreement": {"margin": 0.05, "all methods": {"on_each_member's_sign": {"agree": 3, "disagree": 0}, "on_each_pair's_order": {"agree": 3, "disagree": 0}}, "PBE0-D3(BJ) against ωB97M-V": {"on_each_member's_sign": {"agree": 3, "disagree": 0}, "on_each_pair's_order": {"agree": 3, "disagree": 0}, "mean_difference": 0.403, "mean_absolute_difference_as_percent_of_the_mean_size": 23.9, "mean_absolute_difference_in_changes_between_members_as_percent_of_their_mean_size": 8.7}, "r²SCAN-D4 against ωB97M-V": {"on_each_member's_sign": {"agree": 3, "disagree": 0}, "on_each_pair's_order": {"agree": 3, "disagree": 0}, "mean_difference": 0.667, "mean_absolute_difference_as_percent_of_the_mean_size": 39.4, "mean_absolute_difference_in_changes_between_members_as_percent_of_their_mean_size": 16.7}, "B2GP-PLYP-D3(BJ) against ωB97M-V": {"on_each_member's_sign": {"agree": 3, "disagree": 0}, "on_each_pair's_order": {"agree": 3, "disagree": 0}, "mean_difference": 0.397, "mean_absolute_difference_as_percent_of_the_mean_size": 23.5, "mean_absolute_difference_in_changes_between_members_as_percent_of_their_mean_size": 17.8}, "CCSD(T) against ωB97M-V": {"on_each_member's_sign": {"agree": 3, "disagree": 0}, "on_each_pair's_order": {"agree": 3, "disagree": 0}, "mean_difference": 0.15, "mean_absolute_difference_as_percent_of_the_mean_size": 9.7, "mean_absolute_difference_in_changes_between_members_as_percent_of_their_mean_size": 7.0}}}]}